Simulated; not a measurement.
{"formula": "Mg2IrPd", "space_group": "Fm-3m", "property": "orbital make-up of the electronic states", "method": {"name": "r²SCAN, with Löwdin's projections of the states", "program": "our DFT code", "known_error": "In our tests on 61 crystals, our DFT code and VASP agreed within 0.05 eV on a centre and 1 point on a share nine times in ten, but another choice of orbitals often changes a share by 10 to 60% of itself, and typically moves a centre by 0.1 eV, or by 0.3 for an early metal's d and 0.7 for a metal's p."}, "notes": ["Our DFT code projects the states on free atoms' orbitals, made orthogonal by Löwdin's method, and our own script averages over energy, so counts and shares are approximate.", "A shell's centre is the mean energy of the middle 80% of its filled states, over all its element's atoms, and its marks are the means around their 10% and 90% points. Its count includes its share of the bonds, so a formally empty shell has one too.", "Energies are from the Fermi level, and states are counted down to −12 eV. A shell may have gaps between its marks, so its centre is a mean and needn't be a level. Weight in a distant band can pull a mark far out, and the centre too.", "Densities of states are of both spins, and are converged to about 5%, except beside narrow peaks and in dips. Those at the Fermi level are averaged over about 0.1 eV, so beside a steep edge they take in its tail.", "The rest of the states lies in shells that aren't named, such as most elements' outer s, or in no orbital, as between the atoms. Most metals' empty p shells aren't projected on, so their neighbours' counts and shares take in part of that weight.", "These states are calculated without spin–orbit coupling, which would split Ir 5d."], "values": {"filled_shells": {"Ir 5d": {"electrons_per_atom": 8.7, "centre_eV": -1.87, "lower_mark_eV": -3.8, "upper_mark_eV": -0.8}, "Pd 4d": {"electrons_per_atom": 9.6, "centre_eV": -3.06, "lower_mark_eV": -4.2, "upper_mark_eV": -1.4}}, "states_at_the_fermi_level_per_eV_per_atom": 0.35, "mean_states_per_eV_per_atom_in_ranges_from_the_fermi_level": {"−1.5 to 0 eV": 1.0, "−0.3 to 0 eV": 0.39, "0 to 0.3 eV": 0.26, "0 to 1.5 eV": 0.26}, "shares_at_the_fermi_level_percent": {"Ir 5d": 45, "Pd 4d": 17, "the rest": 38}, "states_at_the_fermi_level_per_eV_per_atom_of_its_element": {"Ir 5d": 0.63, "Pd 4d": 0.24}}, "structure": {"cell": {"a": 6.225}, "sites": [["Mg", "8c", 0.25, 0.25, 0.25], ["Ir", "4a", 0, 0, 0], ["Pd", "4b", 0.5, 0.5, 0.5]], "relaxed_in": "r²SCAN", "starting_structure": "a calculated one from the Alexandria database"}, "ground_state": {"method": "r²SCAN", "program": "our DFT code", "energy_above_hull_meV_per_atom": 39, "magnetic_order": "none"}, "notes_on_the_results": {"notes": ["Within 1.5 eV of the Fermi level the density of states, per eV and atom and averaged over about 0.1 eV, is highest (2.45) at −1.35 eV. It stays above half of that from −1.88 to −1.02 eV, which reaches beyond those 1.5 eV. Within 1.5 eV of the Fermi level it is lowest (0.16) at +0.40 eV."]}, "run_times": {"this_property": ["Our DFT code, r²SCAN single point with density of states (4 atoms, 10×10×10 k-mesh, 18×18×18 k-mesh for the density of states): 16 s on 4 vCPUs (Intel Xeon)."]}}